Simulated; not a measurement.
{"material": "amorphous Cu₅₆B₂₂P₂₂", "family": "amorphous metals", "design": {"base": "Cu", "second": "P", "second_percent": 22, "third": "B", "third_percent": 22, "fourth": null, "fourth_percent": 0}, "nominal_atomic_percent": {"B": 22.0, "Cu": 56.0, "P": 22.0}, "method": "One cell of this glass, which learned potentials quenched from the melt and DFT then relaxed. One cell's values scatter about the glass's. So fast a quench leaves more disorder than a real glass has, and the composition may really crystallise or unmix. VASP then calculated the cells in r²SCAN at one k-point, without spin. A learned potential proposes how the ions follow a strain, and directions in which it slides are pinned. That can leave one cell's modulus a fifth too high. The moduli are Voigt's averages, an upper bound. Neighbours are counted within the mean of their solid-angle shells, and their means are over the atoms. The mean bond length averages each kind of bond's median. The formation energy is from the elements' crystals and molecules, with no correction.", "check_against_measurements": {"summary": "Against measurements on amorphous metals, this method's mean error, and its root-mean-square error in a change, were: density 3% high and 9% (31 cases); Young's modulus 9% low and 17% (58 cases, and 2 with no value). Over amorphous materials of all sorts, they were 1% high and 2% for 50 bond lengths, and 1% high and 13% for 53 coordination numbers. No formation energy or thermal conductivity was compared. Magnetisations were compared almost only for alloys rich in Fe, Co and Ni. The spins start parallel, so a dilute alloy can keep a moment here and really be no ferromagnet, as Co₄₅Y₅₅ did, with 0.12 T.", "properties": {"density": {"bar": "missed, with an error in a change of 9%, against a bar of 5.5% and 80% for predicting no change", "least_change_taken_as_resolved": "10%"}, "Young's modulus": {"bar": "missed, with an error in a change of 17% (20% among films), against a bar of 11% and 81% for predicting no change", "least_change_taken_as_resolved": "22%"}}}, "caution": "Some of these results are doubtful; see the notes after them.", "atoms_in_the_cell": {"B": 22, "Cu": 56, "P": 22}, "density_g_per_cm3": 6.035, "mean_coordination": 9.66, "mean_bond_length_angstrom": 2.406, "formation_energy_ev_per_atom": 0.137, "failures": ["It gave no elastic constants. The learned potential, which proposes the ions' moves, kept sliding into other minima."], "structure_from_the_learned_potential": {"cubic_cell_side_angstrom": 10.861, "positions_angstrom": {"B": [[4.29, 3.223, 8.19], [8.656, 0.851, 2.873], [7.974, 2.216, 3.657], [3.164, 9.615, 4.274], [4.703, 9.984, 4.845], [7.456, 0.547, 3.969], [2.306, 7.992, 7.04], [0.609, 0.972, 7.519], [2.295, 9.624, 2.866], [2.588, 7.32, 0.737], [1.788, 8.637, 1.558], [3.288, 8.399, 10.131], [6.695, 3.932, 9.871], [1.024, 5.947, 4.948], [4.42, 9.668, 10.402], [5.9, 2.955, 8.765], [7.186, 4.863, 0.301], [6.047, 10.635, 4.192], [1.245, 7.088, 6.111], [9.558, 9.167, 7.575], [2.561, 8.176, 8.633], [2.031, 5.623, 0.806]], "Cu": [[9.921, 3.286, 6.296], [5.714, 4.875, 7.8], [4.106, 6.971, 7.663], [8.046, 3.312, 8.15], [1.062, 4.656, 9.542], [7.787, 2.814, 0.627], [8.138, 7.921, 6.676], [7.791, 10.162, 8.141], [10.37, 3.076, 1.162], [10.6, 7.532, 1.568], [2.738, 2.907, 3.363], [6.153, 4.7, 4.708], [3.048, 6.302, 9.852], [3.889, 5.247, 5.826], [8.249, 1.383, 6.007], [9.468, 10.614, 4.486], [2.505, 5.448, 3.529], [10.546, 10.626, 10.667], [5.553, 9.101, 7.376], [8.619, 4.156, 4.357], [1.118, 7.82, 3.945], [8.062, 7.367, 2.917], [8.285, 5.934, 8.317], [8.051, 6.879, 0.191], [1.162, 10.324, 4.582], [2.389, 0.215, 1.359], [6.707, 10.76, 1.998], [8.165, 9.918, 10.859], [5.856, 7.075, 5.686], [10.098, 6.15, 3.706], [10.372, 8.507, 5.737], [8.69, 5.01, 1.85], [0.279, 9.969, 2.13], [6.193, 2.112, 4.665], [1.314, 4.705, 6.803], [6.192, 6.075, 1.881], [4.327, 10.584, 2.816], [4.704, 7.812, 0.684], [0.471, 7.865, 7.956], [2.95, 10.204, 8.938], [5.291, 3.992, 0.854], [5.84, 6.014, 10.071], [3.286, 7.78, 2.72], [9.036, 4.514, 10.226], [9.995, 6.003, 6.282], [0.507, 4.1, 4.353], [3.278, 7.584, 5.242], [4.352, 2.129, 10.009], [5.76, 8.538, 3.47], [5.345, 0.445, 6.335], [9.958, 2.148, 4.017], [5.62, 10.837, 9.196], [10.252, 6.655, 9.951], [1.155, 8.552, 10.421], [3.312, 9.78, 6.425], [6.304, 8.539, 9.82]], "P": [[9.108, 0.989, 1.042], [10.041, 4.56, 8.149], [4.695, 0.354, 0.615], [1.495, 2.333, 6.522], [9.854, 8.653, 3.439], [3.132, 4.195, 1.537], [3.216, 4.851, 8.124], [3.72, 2.003, 6.783], [1.158, 0.724, 9.286], [0.071, 5.342, 0.882], [8.003, 6.282, 4.987], [6.401, 7.1, 8.021], [1.222, 1.739, 4.451], [6.932, 3.602, 2.715], [9.783, 8.801, 9.474], [6.829, 8.487, 1.323], [4.278, 3.159, 5.002], [1.672, 2.37, 1.262], [4.709, 6.372, 3.768], [6.794, 1.408, 7.822], [2.077, 2.607, 9.978], [10.071, 10.807, 6.714]]}}, "structure_relaxed_by_dft": {"cubic_cell_side_angstrom": 10.721, "positions_angstrom": {"B": [[4.172, 3.105, 8.157], [8.627, 0.802, 2.85], [7.863, 2.184, 3.615], [3.054, 9.604, 4.318], [4.65, 9.798, 4.859], [7.401, 0.502, 3.947], [2.347, 8.052, 6.951], [0.203, 1.213, 7.332], [2.251, 9.538, 2.874], [2.526, 7.237, 0.773], [1.736, 8.56, 1.609], [3.227, 8.373, 10.027], [6.577, 3.887, 9.691], [1.259, 5.87, 4.859], [4.387, 9.621, 10.267], [5.759, 2.833, 8.715], [7.194, 4.866, 0.133], [6.011, 10.391, 4.153], [1.504, 7.081, 5.923], [9.511, 8.956, 7.517], [2.509, 8.22, 8.534], [2.046, 5.521, 0.839]], "Cu": [[9.844, 3.153, 6.444], [5.705, 4.723, 7.573], [4.153, 6.955, 7.644], [7.974, 3.328, 8.009], [1.048, 4.699, 9.327], [7.663, 2.807, 0.609], [8.241, 7.597, 6.593], [7.743, 10.013, 8.017], [10.177, 3.126, 1.54], [10.41, 7.599, 1.468], [3.087, 2.736, 3.341], [6.325, 4.228, 5.1], [3.03, 6.252, 9.737], [3.756, 5.175, 5.644], [7.729, 1.994, 5.71], [9.286, 10.366, 4.437], [2.471, 5.269, 3.299], [10.317, 10.478, 10.545], [5.61, 8.908, 6.71], [8.7, 4.022, 4.299], [1.233, 7.804, 3.901], [7.95, 7.227, 2.924], [7.858, 5.651, 8.799], [7.819, 6.961, 0.229], [1.084, 10.259, 4.644], [2.279, 0.19, 1.332], [6.6, 0.154, 1.847], [7.997, 9.566, 0.018], [5.873, 6.616, 5.633], [10.323, 5.886, 3.327], [10.363, 8.389, 5.691], [8.471, 4.954, 1.811], [0.108, 10.045, 2.227], [5.659, 1.811, 3.823], [1.357, 4.708, 6.737], [6.074, 5.927, 1.785], [4.226, 10.624, 2.884], [4.654, 7.735, 0.658], [0.516, 7.547, 7.849], [2.682, 10.318, 9.204], [5.236, 3.821, 0.676], [5.619, 5.94, 9.892], [3.305, 7.686, 2.712], [9.297, 4.245, 10.22], [10.004, 5.807, 5.91], [0.599, 3.979, 4.445], [3.632, 7.76, 5.274], [4.075, 2.025, 9.942], [5.686, 8.313, 3.651], [5.576, 0.555, 6.101], [9.946, 2.02, 3.883], [5.299, 10.692, 8.692], [10.082, 6.524, 9.867], [1.102, 8.423, 10.292], [3.277, 10.039, 6.543], [6.018, 8.52, 9.494]], "P": [[8.801, 0.885, 0.973], [9.857, 4.866, 8.015], [4.591, 0.388, 0.656], [1.388, 2.361, 6.391], [9.759, 8.428, 3.448], [3.101, 3.985, 1.414], [3.247, 4.797, 8.0], [3.551, 1.795, 6.847], [0.767, 0.882, 9.063], [0.106, 5.357, 1.042], [7.962, 6.06, 4.863], [6.443, 7.078, 7.843], [1.372, 1.746, 4.316], [6.751, 3.57, 2.727], [9.628, 8.634, 9.391], [6.646, 8.454, 1.496], [4.365, 2.975, 5.184], [1.546, 2.333, 1.18], [4.642, 6.144, 3.652], [6.867, 1.386, 7.785], [1.826, 2.601, 9.776], [9.798, 10.604, 6.601]]}}, "notes_on_the_results": {"known_limit": "The mean bond length averages each kind of bond's median length, by their numbers. So it isn't a true mean, and can't show a tail of long bonds. This method's moduli of metallic glasses are probably too high for r²SCAN, because DFT's stresses are taken along the ions' moves that a learned potential proposes. "}, "run_times": ["melt and quench on the learned potential PET-MAD-S 1.6, 6 runs (100 atoms): 4,266 to 4,724 s each on 4 vCPUs (Intel Xeon).", "r²SCAN relaxation in VASP, 6 runs (100 atoms): 1,124 to 5,772 s each on 16 vCPUs (AMD EPYC, Intel Xeon).", "r²SCAN elastic constants in VASP, 3 runs (100 atoms): 1,864 to 2,524 s each on 16 vCPUs (AMD EPYC, Intel Xeon).", "r²SCAN elastic constants in VASP, with no result, 2 runs: 283 to 394 s each on 16 vCPUs (AMD EPYC, Intel Xeon)."]}